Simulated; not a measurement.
{"formula": "La6MoO12", "space_group": "R-3", "property": "Seebeck coefficient against doping and temperature", "of": {"carriers": "holes"}, "method": {"name": "Boltzmann equation at a constant relaxation time, on HSE06's bands with spin–orbit coupling, as our own script fitted them to its levels and r²SCAN's", "program": "The DFT code and BoltzTraP2 26.3.1"}, "notes": ["BoltzTraP2 interpolated the bands from 48 k-points that symmetry leaves distinct, and misses further points near the edges by about 4 meV.", "Each mass is that of one parabolic band with as many holes and the same conductivity or Seebeck coefficient.", "The values without an axis are for grains of all orientations side by side.", "While one sign of carrier conducts, the coefficient depends on how the relaxation time changes with energy, and not on its length. The second set of values has scattering in proportion to the density of states, which in doped crystals missed measurements by more, nearly always falling short, and sometimes had the wrong sign.", "Doping only moves the Fermi level in the static crystal's bands, which is crude at 10²¹ per cm³. Phonon drag and polarons are left out, and whether the crystal can be so doped or so heated isn't calculated.", "The remaining notes are on the crystal's structure and ground state.", "The gap in r²SCAN is typically 20 to 30% too narrow, by our tests."], "caution": "Some of these results are doubtful; see the notes after them.", "structure": {"cell": {"a": 10.294, "c": 9.939}, "sites": [["La", "18f", 0.0482, 0.2566, 0.6486], ["Mo", "3a", 0, 0, 0], ["O", "18f", 0.0375, 0.2277, 0.4046], ["O", "18f", 0.0403, 0.1754, 0.8939]], "relaxed_in": "r²SCAN", "starting_structure": "a calculated one from the Alexandria database"}, "values": {"net_doping_per_cm3": [1e+18, 1e+19, 1e+20, 1e+21], "seebeck_coefficient_microvolt_per_K": {"300 K": [785, 587, 388, 192], "600 K": [826, 628, 430, 229], "900 K": [847, 649, 450, 250]}, "seebeck_coefficient_with_scattering_by_density_of_states_microvolt_per_K": {"300 K": [767, 568, 371, 181], "600 K": [828, 630, 432, 233], "900 K": [852, 654, 455, 256]}, "seebeck_coefficient_by_axis_microvolt_per_K": {"a": {"300 K": [794, 596, 398, 200], "600 K": [829, 631, 432, 231], "900 K": [846, 647, 449, 248]}, "c": {"300 K": [747, 548, 350, 150], "600 K": [810, 612, 413, 217], "900 K": [855, 657, 459, 262]}}, "conductivity_over_relaxation_time_1e18_per_ohm_m_s": {"300 K": [0.0048, 0.048, 0.48, 4.4], "600 K": [0.0034, 0.034, 0.34, 3.2], "900 K": [0.0026, 0.026, 0.26, 2.5]}, "conductivity_over_relaxation_time_by_axis_1e18_per_ohm_m_s": {"a": {"300 K": [0.0058, 0.058, 0.58, 5.5], "600 K": [0.0043, 0.043, 0.43, 4.1], "900 K": [0.0033, 0.033, 0.33, 3.1]}, "c": {"300 K": [0.0028, 0.028, 0.28, 2.3], "600 K": [0.0016, 0.016, 0.15, 1.4], "900 K": [0.0012, 0.012, 0.12, 1.1]}}, "fermi_level_below_the_valence_band_top_eV": {"300 K": [-0.19, -0.13, -0.07, 0.0], "600 K": [-0.42, -0.3, -0.18, -0.05], "900 K": [-0.66, -0.48, -0.3, -0.12]}, "conductivity_mass_in_electron_masses": {"300 K": [5.9, 5.9, 5.9, 6.4], "600 K": [8.3, 8.3, 8.4, 8.8], "900 K": [11, 11, 11, 11]}, "seebeck_mass_in_electron_masses": {"300 K": [9.6, 9.6, 9.5, 8.9], "600 K": [6.6, 6.6, 6.5, 6.2], "900 K": [5.2, 5.2, 5.1, 4.9]}, "highest_power_factor_over_relaxation_time_1e10_W_per_m_K2_s": {"300 K": 16, "600 K": 17, "900 K": 15}, "doping_at_that_power_factor_per_cm3": {"300 K": 1e+21, "600 K": 1e+21, "900 K": 1e+21}, "seebeck_coefficient_at_that_power_factor_microvolt_per_K": {"300 K": 192, "600 K": 229, "900 K": 250}, "gap_of_these_bands_eV": 3.7}, "ground_state": {"method": "r²SCAN", "program": "dft", "energy_above_hull_meV_per_atom": 8, "magnetic_order": "none"}, "notes_on_the_results": {"notes": ["The holes are so heavy that they may hop rather than move in bands, which the calculation assumes.", "The bands are r²SCAN's, corrected by a fit to HSE06's own levels at 36 k-points. Near the edges the fit misses a point that is left out of it by about 2 meV, on average.", "The bands have a gap of 3.70 eV, against a gap of 2.77 eV in r²SCAN with spin–orbit coupling. HSE06 places f bands only roughly, so these results would be unreliable if the narrow f bands of La lay near a band edge, which this calculation doesn't tell.", "Within 0.3 eV of their top, the valence bands have maxima at a point near k = (0.45, −0.43, 0.13) (one valley), at the zone-boundary point k = (0.5, 0.5, 0) (3 valleys, 0.06 eV lower), at the zone-boundary point k = (0, 1, 0.5) (one valley, 0.18 eV lower), at the zone-boundary point k = (0, 1, 0.5) (one valley, 0.21 eV lower) and further off at other points. Here k is in the reciprocal axes of the conventional cell. Valleys with a barrier of under 15 meV between them count as one.", "The highest power factor is sought among the dopings of 10¹⁷ to 10²¹ per cm³ that give the coefficient the carriers' own sign, and leave the Fermi level within 0.5 eV of the gap. At 300, 600 and 900 K it is still rising at one of those limits."], "on_the_method": {"known_error": "In our only tests with gaps over 1 eV in r²SCAN, on three oxides and TiCoSb, whose gaps reach 2.2 eV, it fell short of all 14 measured coefficients, typically by a third."}}, "run_times": {"this_property": ["r²SCAN+SOC single point with band energies, 3 runs (19 atoms, 54 k-points): from 20 s (bands at 6 k-points) to 52 s (bands at 58 k-points) on 16 vCPUs (AMD EPYC), summing to 1.8 min.", "Gaussian-process model of a hybrid's correction to the bands, 3 runs: 1 to 2 s each on 4 vCPUs (AMD EPYC), summing to 5 s.", "HSE06+SOC single point with band energies, 4 runs (19 atoms, 3×3×3 k-mesh, light settings): from 90 s to 1.9 min (both of those: bands at 6 k-points) on 32 vCPUs (AMD EPYC), summing to 7.1 min.", "BoltzTraP2, band interpolation and Boltzmann transport (19 atoms, 18 bands, 48 irreducible k-points): 5 s on 4 vCPUs (AMD EPYC).", "BoltzTraP2, band interpolation and search for valleys (19 atoms, 18 bands, 48 irreducible k-points): 3 s on 4 vCPUs (AMD EPYC).", "Together these used 4.3 vCPU-hours."]}}